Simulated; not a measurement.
{"formula": "SrPdCuAl", "space_group": "R3m", "property": "optical response and colour of a metal", "method": {"name": "r²SCAN", "program": "dft", "known_error": "In our tests on 21 metals, its reflectance near 633 nm missed the measured one by 4 percentage points in the median, but by 19 to 28 in copper, TiN and AuAl₂, and in an earlier test by 38 in VN."}, "notes": ["The spectrum is that of independent particles, without local fields or spin–orbit coupling. The free electrons' damping isn't calculated, but taken as 0.1 eV. The transitions between bands are smeared by 0.1 eV, and their lifetimes, which would smooth peaks and dips, are left out.", "A reflectance is a flat surface's at normal incidence, and the colour is that of its mirror reflection in daylight. They and ε are means over polarisations. The film is free-standing and has that mean ε, and the sunlight is AM1.5G. The sphere is far smaller than the wavelength, and a value for a range is a mean over photon energy.", "r²SCAN puts the filled d bands of Cu too high, so any transitions from them begin too low, in a true metal by some tenths of an eV.", "The lowest plasmon is taken as the first energy at which ε₁ rises through zero with an ε₂ under 2, or under 5 if that zero is sharp. The strongest peak of energy loss can lie far higher."], "values": {"unscreened_plasma_energy_of_free_electrons_eV": 6.0, "least_unscreened_plasma_energy_over_polarisations_eV": 3.02, "polarisation_of_plasmon_and_onset": "across c", "lowest_plasmon_eV": 7.07, "interband_onset_eV": null, "reflectance_percent": {"450 nm": 52, "550 nm": 62, "633 nm": 69, "650 nm": 70}, "permittivity_at_633_nm": {"ε1": -7.3, "ε2": 4.8}, "interband_ε2": {"0.5 eV": 31, "0.75 eV": 15, "1 eV": 10, "1.25 eV": 14, "1.5 eV": 7.1, "2 eV": 4.4, "3 eV": 4.8, "5 eV": 4.2}, "plasmonic_quality_−ε1/ε2_at_633_nm": 1.5, "colour_CIELAB": {"L*": 82, "a*": 5, "b*": 10, "C*": 12}, "sunlight_absorbed_by_an_opaque_piece_percent": 31, "daylight_through_a_10_nm_film_percent": 58, "width_of_hyperbolic_range_eV": 0.18, "absorption_of_a_small_sphere_in_water_um2_per_um3": {"400 to 700 nm": 39, "700 to 1350 nm": 4.1}, "mean_interband_ε2_from_800_to_2500_nm": 13}, "structure": {"cell": {"a": 4.34, "c": 16.083}, "sites": [["Sr", "3a", 0, 0, 0], ["Pd", "3a", 0, 0, 0.1923], ["Cu", "3a", 0, 0, 0.8103], ["Al", "3a", 0, 0, 0.5045]], "relaxed_in": "r²SCAN", "starting_structure": "a calculated one from the Alexandria database"}, "ground_state": {"method": "r²SCAN", "program": "dft", "energy_above_hull_meV_per_atom": 9, "magnetic_order": "none"}, "notes_on_the_results": {"notes": ["The free electrons' plasma energy is 6.00 eV (7.0 across c and 3.0 along c). The plasmon is given for light polarised across c, where the crystal conducts best. That polarisation's ε₁ first rises through zero at 3.94 eV, but with an ε₂ of 3.5 that is too damped to count as a plasmon. With such a loss a zero counts only if its width is under a fifth of its energy, and this one's width is 1.69 eV. The lowest zero that is sharp, or has little loss, is the plasmon at 7.07 eV. By axis, the lowest plasmons are: 7.07 eV (a zero at 3.94 eV is too damped) across c and none under 8 eV (a zero at 0.74 eV is too damped) along c.", "Up to 8 eV, the mean ε₂ of the transitions between bands has local peaks of 6.1 at 2.6 eV and 5.9 at 4.5 eV. For light polarised across c, the ε₂ of the transitions between bands is already over 1 at 0.3 eV, the lowest energy that is looked at, so no onset is given. A clear window, in which it stays under 1 just above the plasmon, is looked for only where the plasmon lies under 5 eV.", "At 633 nm, by axis, ε is −12 + 3.4i across c and 1.1 + 7.6i along c. Depending on the polarisation, it reflects 86% across c and 35% along c, a contrast of 51 points.", "Between 0.5 and 5 eV, a small sphere of it in water absorbs with its most prominent peak at 3.24 eV, where its cross-section for each volume is 74 μm² per μm³ and ε is −2.6 + 3.6i for the polarisation that absorbs most. By 5 eV that cross-section has risen further, to 92. The sphere's plasmon needs ε₁ near −3.5 and a small ε₂.", "From 0.87 eV to 1.05 eV the crystal is hyperbolic: ε₁ is negative for one polarisation and positive for another, and in both larger in size than ε₂. The loss matters least at 0.96 eV, where ε is −64 + 16i across c and 14 + 10i along c. Its lower end is set by the positive ε₁, and just beyond it ε is 7.1 + 7.5i along c. Its upper end is set by the positive ε₁, and just beyond it ε is 18 + 18i along c."]}, "run_times": {"this_property": ["r²SCAN single point with independent-particle optics (4 atoms, 700 k-points, 175-point k-mesh for the optics, 62 bands, k·p interpolation between the k-points): 34 s on 4 vCPUs (AMD EPYC)."]}}